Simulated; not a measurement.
{"formula": "ZrS2", "space_group": "Fd-3m", "property": "relaxed structure and formation energy", "method": {"name": "r²SCAN", "program": "dft", "known_error": "On compounds other than oxides and halides in our tests, it missed measured formation enthalpies by 0.06 eV per atom and volumes by 1.6% on average. Its competing phases and elements may have used any of our builds. Put on one zero, their energies agreed within 0.13 meV per atom in nine of ten, but about one magnetic run in fifty ended in another state."}, "notes": ["A learned potential took the relaxation's first steps, and DFT finished it. No distortion of lower symmetry was looked for, except any that an order of spins or orbitals brings, so the crystal may be unstable against one.", "The hull is built from a list of measured and predicted phases of these elements, in the same method. Most of those were relaxed by a learned potential and then loosely by DFT, which in a few left the potential's cell as it was.", "In our tests the cohesive energies of 22 transition metals missed by 0.4 eV per atom on average, and a compound carries its elements' errors in proportion.", "The formation energy is relative to ω-Zr (lower in r²SCAN than its usual form) and orthorhombic S₈."], "values": {"formation_energy_eV_per_atom": -1.785, "energy_above_hull_meV_per_atom": 8, "cohesive_energy_eV_per_atom": 5.65, "band_gap_eV": 0.79, "gap_is_direct": true, "least_direct_gap_eV": 0.79, "density_g_per_cm3": 3.6, "volume_Å3_per_atom": 23.92, "magnetic_order": "none", "dimensions_of_bonding": 3, "is_polar": false, "nearest_neighbours_Å": {"Zr–S": 2.57}, "neighbours": {"Zr": "6 S at 2.57 Å [ZrS₆ octahedron]", "S": "3 Zr at 2.57 Å"}, "shortest_distances_of_other_pairs_Å": {"Zr–Zr": 3.7}, "lowest_mixture_of_other_formulas": [{"formula": "Zr13S24", "space_group": "P-1", "share_of_atoms": 0.822, "formation_energy_eV_per_atom": -1.799, "structure_is_by_analogy": true}, {"formula": "ZrS3", "space_group": "P2_1/m", "share_of_atoms": 0.178, "formation_energy_eV_per_atom": -1.418, "structure_is_from": "the Materials Project"}], "energy_above_that_mixture_meV_per_atom": -54}, "measured": ["Measured on ZrS2 (1T, P-3m1): band gap 1.7 eV.", "Measured on ZrS2 (P-3m1): band gap 1.82 eV.", "Measured on ZrS2 (1T, P-3m1): band gap 1.68 eV.", "Measured on ZrS2 (P-3m1): cohesive energy 5.98 eV per atom (heats of formation).", "Measured on ZrS2 (hexagonal, P-3m1): density 3.87 g/cm³.", "Measured on ZrS2 (hexagonal, P-3m1): density 3.82 g/cm³ (theoretical density).", "Measured on ZrS2 (P-3m1): formation enthalpy -138 kcal/mol, or -1.99 eV/atom (298 K).", "Measured on ZrS2 (P-3m1): formation enthalpy -138 kcal/mol (298 K).", "Measured on ZrS2 (P-3m1): formation enthalpy -576.9 kJ/mol (at 298 K)."], "structure": {"origin_choice": 2, "cell": {"a": 10.471}, "sites": [["Zr", "16c", 0, 0, 0], ["S", "32e", 0.2455, 0.2455, 0.2455]], "relaxed_in": "r²SCAN", "before_relaxation": {"source": "a calculated one from the Alexandria database", "space_group": "Fd-3m", "origin_choice": 2, "cell": {"a": 10.498}, "sites": [["Zr", "16c", 0, 0, 0], ["S", "32e", 0.2461, 0.2461, 0.2461]]}}, "notes_on_the_results": {"notes": ["Through its 6 S, Zr shares edges with 6 Zr.", "The crystal lies 8 meV per atom above another structure of this formula, one from the Materials Project in space group P-3m1. That structure has a formation energy of −1.793 eV per atom and 24.0 Å³ per atom, and is listed with 3 atoms in its primitive cell. On its own mesh of k-points, that structure's gap is 1.4 eV in r²SCAN.", "No moments survive from a start with parallel spins.", "The band gap is direct, at Γ.", "At its size, the gap in r²SCAN is typically 20 to 40% too narrow, by our tests, and can be under half the real one."]}, "run_times": {"relaxation_and_ground_state": ["The learned potential PET-MAD, first guess at the structure, which DFT may not use (12 atoms): 11 s on 4 vCPUs (Intel Xeon).", "r²SCAN single point, 3 runs (12 atoms): from 6 s (5×5×5 k-mesh) to 9 s (3×3×3 k-mesh, spin-polarised) on 4 vCPUs (AMD EPYC), summing to 22 s.", "r²SCAN relaxation (12 atoms, 4×4×4 k-mesh, 3 steps): 8 s on 4 vCPUs (AMD EPYC).", "r²SCAN single point with band energies (12 atoms, 5×5×5 k-mesh, bands at 32 k-points): 10 s on 4 vCPUs (AMD EPYC).", "r²SCAN single point with band energies (12 atoms, 5×5×5 k-mesh, bands at 2 k-points): 5 s on 4 vCPUs (AMD EPYC).", "Together these used 3.7 vCPU-minutes."]}}